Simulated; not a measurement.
{"material": "amorphous SiO₂/largely crystalline HfO₂ with an oxide layer of 50% Sn and 50% Sr", "family": "dipole layers between amorphous silica and largely crystalline hafnia", "design": {"dopant": "Sr", "codopant": "Sn", "share": 50}, "added_cations_1e14_per_cm2": {"Sn": 3.63, "Sr": 3.63}, "method": "Learned potentials made this structure. NEP89 quenched the two films, and PET-MAD relaxed them, and then, with every mass set to 25 u, melted the middle of the stack at 5000 K, held it at 3200 K for 4.5 ps, cooled it to 1400 K in 9 ps and then to 100 K, and relaxed it. r²SCAN at 500 eV (PAW, Γ point, dipole correction) then relaxed it for up to 12 steps, towards 0.12 eV/Å. Atoms tagged 0 stayed where the potentials put them, and those tagged 2 moved as one body. The undoped stacks' and crystalline oxides' values were calculated beforehand in the DFT code, with the same PAW files. A threshold shift is the vacuum step of a blank, which is the same stack with a layer of HfO₂, less this stack's.", "check_against_measurements": "This method missed its check: for six elements, differences between mean shifts were 0.32 V off, where 0.25 was allowed and predicting no change gives 0.44. That supports a large change's direction, and not its size. The other quantities are unchecked. No measured shift was compared for Sn. Measured with Sr alone, in other stacks: the most negative of five caps of unknown dose (Kirsch et al., Applied Physics Letters, 2008), whose shifts were 0.25 to 0.6 V in size (Sivasubramani et al., VLSI Symposium 2007).", "limits": "There is no silicon channel, gate metal or fixed charge, and the layer was put at the interface by hand. The potentials have no explicit long-range electrostatics. PET-MAD's energies favour large dipoles more than r²SCAN's do, so it probably exaggerates differences between layers. The slab's free faces can set its gap. The melt's height is fixed by an assumed volume for each oxide, which the added thickness mostly repeats.", "note": "This is one small glass. Its step scatters from glass to glass by 0.6 to 1.2 V, depending on the layer, so only the mean of many is a prediction. A state's shares are as the DFT code divides it among the atoms, and another division would give other shares.", "zero_of_the_shifts": "The blank only adds HfO₂ to HfO₂, which should shift nothing, yet its vacuum step lies 0.26 ± 0.05 V from that of the stack with no layer, for an unknown cause. So the zero of these shifts is unsure by about that much, and those from the blank were mostly more negative than the measured ones.", "threshold_shift_of_all_cells_V": {"mean": -0.624, "standard_error": 0.077, "cells": 123, "mean_from_the_stack_with_no_layer": -0.378}, "r2SCAN": {"vacuum_step_hafnia_less_silica_eV": -0.774, "slab_gap_eV": 3.118, "highest_filled_state_shares": {"Si": 0.0, "O": 0.96, "Hf": 0.04, "Sr": 0.0, "Sn": 0.0}, "lowest_empty_state_shares": {"Si": 0.02, "O": 0.6, "Hf": 0.07, "Sr": 0.02, "Sn": 0.3}, "threshold_shift_V": -0.474, "largest_force_left_eV_per_angstrom": 0.072, "dopants": {"Sn": {"effective_coordination_number": 5.22, "oxygen_bond_angstrom": 2.054, "share_of_its_oxygens_on_Si": 0.17, "share_of_its_oxygens_on_Hf": 0.72}, "Sr": {"effective_coordination_number": 5.56, "oxygen_bond_angstrom": 2.522, "share_of_its_oxygens_on_Si": 0.41, "share_of_its_oxygens_on_Hf": 0.5}}, "Si_O_Si_bridges": 45, "oxygens_on_one_Si": 6, "O_O_bonds": 0}, "structure_from_the_learned_potentials": {"cell_angstrom": [10.5, 10.5, 29.0], "elements": "Si O O O O O O Si O Si O O Si O Si Si O O O O O O O Si O Si Si Si O Si O O Si O Si O O O Si Si O O O O O O Si Si O O O O O O Si Si O O O O O Si Si O O O O Si O Si O Si Hf O O Hf O O Hf Hf Hf O O Hf O O Hf O O O O O O Hf Hf O O Hf O O O O O O O O Hf O O Hf O O Hf Hf O O Hf O O O O O O Hf O Hf O O O Hf O O O Hf Hf Hf Hf O O O O O Hf Hf Sr O Sn Sr Sr O O Sn O O Sr O O O Sn O Sn O O O", "tags": "11101010101011101001100101010110001111101001011000011100110100110100000121111222111222112121221211121112111222122122121122212111121221212121222211111111111111111111", "positions_angstrom": [[2.617, 5.265, 13.738], [3.109, 2.003, 9.761], [5.633, 0.174, 15.409], [4.388, 4.452, 6.049], [9.605, 6.727, 11.802], [7.135, 4.186, 5.982], [3.373, 1.351, 14.032], [8.097, 5.47, 6.357], [7.459, 2.427, 12.091], [2.338, 1.19, 5.793], [6.292, 1.509, 9.823], [5.652, 2.505, 7.426], [5.796, 7.248, 9.547], [7.089, 6.285, 9.929], [8.947, 2.754, 12.611], [0.326, 8.301, 8.418], [8.052, 8.755, 11.766], [5.387, 7.601, 8.026], [7.51, 8.94, 6.96], [6.179, 0.101, 12.034], [2.401, 5.528, 15.314], [2.685, 3.723, 7.761], [7.8, 0.941, 7.55], [10.017, 3.356, 10.016], [9.202, 10.196, 5.404], [6.2, 1.635, 11.467], [0.176, 9.542, 5.736], [10.326, 5.337, 12.085], [9.549, 5.746, 5.656], [4.291, 2.594, 13.735], [9.229, 4.368, 12.82], [5.148, 8.707, 5.764], [6.307, 1.23, 8.198], [0.181, 9.492, 7.35], [1.764, 9.002, 11.037], [3.877, 6.166, 13.157], [9.541, 8.166, 9.474], [4.593, 6.623, 10.459], [7.454, 4.945, 9.077], [5.132, 10.328, 6.021], [2.401, 8.514, 15.89], [1.743, 5.409, 5.821], [5.978, 4.854, 8.262], [1.187, 5.458, 12.976], [0.517, 6.892, 7.628], [3.162, 3.773, 13.425], [4.105, 7.167, 11.898], [0.481, 6.482, 6.054], [0.49, 7.967, 5.268], [2.345, 2.781, 5.335], [3.814, 0.568, 5.475], [6.128, 8.746, 10.081], [0.238, 4.685, 10.653], [9.937, 2.337, 11.341], [2.765, 4.144, 6.191], [6.256, 7.944, 6.696], [8.385, 3.767, 9.79], [5.318, 8.196, 12.455], [8.501, 5.274, 7.932], [4.956, 2.394, 12.21], [6.557, 0.323, 5.358], [7.849, 10.387, 6.289], [6.472, 9.084, 11.609], [1.581, 8.66, 9.432], [1.267, 0.123, 5.163], [0.577, 2.694, 9.014], [5.297, 0.058, 7.646], [2.272, 2.344, 8.506], [1.971, 1.234, 7.376], [5.749, 4.013, 6.872], [7.004, 6.656, 6.077], [9.444, 8.181, 11.117], [9.956, 2.204, 23.401], [4.565, 0.478, 19.971], [4.511, 7.498, 19.529], [0.656, 5.746, 19.679], [7.621, 7.634, 16.398], [3.558, 3.952, 23.828], [2.115, 7.451, 22.306], [4.706, 5.701, 23.394], [3.524, 7.577, 17.394], [9.653, 9.173, 18.029], [4.582, 5.826, 17.623], [9.954, 5.703, 23.41], [5.956, 5.702, 21.809], [5.998, 0.451, 23.776], [0.599, 2.258, 19.672], [9.855, 3.989, 19.82], [8.806, 7.454, 23.837], [7.064, 9.312, 18.253], [8.809, 0.46, 23.836], [1.895, 1.942, 18.163], [8.807, 3.952, 23.832], [4.704, 9.198, 23.4], [0.526, 9.102, 19.773], [0.705, 9.196, 21.825], [7.106, 2.167, 18.368], [8.357, 3.931, 18.495], [0.289, 0.452, 15.834], [0.749, 3.954, 23.774], [7.069, 7.484, 20.06], [9.936, 0.444, 19.915], [0.331, 3.74, 15.997], [3.233, 9.2, 22.012], [9.625, 5.664, 17.882], [9.808, 7.387, 19.811], [0.595, 9.141, 16.436], [8.485, 2.204, 22.012], [0.749, 0.453, 23.775], [7.371, 7.453, 22.303], [1.813, 4.005, 20.094], [3.557, 7.451, 23.827], [9.956, 9.202, 23.412], [5.563, 5.72, 19.551], [8.484, 9.205, 22.025], [3.23, 5.702, 22.011], [8.431, 0.456, 18.592], [0.712, 2.202, 21.819], [7.133, 5.622, 18.218], [7.14, 0.402, 20.2], [0.704, 5.706, 21.823], [3.236, 2.2, 22.018], [5.998, 3.958, 23.775], [5.648, 2.273, 19.75], [3.558, 0.449, 23.831], [5.646, 9.176, 19.752], [9.63, 2.18, 18.057], [4.598, 3.949, 19.609], [1.759, 6.132, 17.872], [7.372, 0.454, 22.308], [1.777, 7.451, 20.236], [8.483, 5.704, 22.022], [5.997, 7.448, 23.771], [8.342, 7.384, 18.369], [7.369, 3.954, 22.303], [3.152, 0.44, 18.523], [4.704, 2.201, 23.407], [8.035, 0.701, 16.461], [5.958, 2.208, 21.824], [7.116, 3.927, 20.161], [0.748, 7.454, 23.784], [5.959, 9.197, 21.818], [2.12, 3.951, 22.302], [2.121, 0.45, 22.304], [2.043, 1.95, 11.806], [10.35, 7.42, 15.708], [6.308, 1.903, 16.332], [3.637, 9.578, 14.037], [3.109, 3.896, 17.542], [9.314, 1.974, 13.94], [7.822, 3.425, 16.295], [9.612, 2.097, 15.91], [4.901, 7.766, 15.815], [4.676, 1.854, 17.698], [6.278, 5.625, 15.806], [1.93, 0.404, 20.203], [4.496, 9.405, 17.86], [0.222, 9.039, 11.625], [6.282, 9.099, 16.369], [2.62, 7.761, 11.731], [0.523, 5.682, 16.27], [2.542, 10.229, 11.635], [1.816, 9.304, 18.173], [5.305, 3.11, 14.934]]}, "structure_after_r2SCAN": {"cell_angstrom": [10.5, 10.5, 29.0], "elements": "Si O O O O O O Si O Si O O Si O Si Si O O O O O O O Si O Si Si Si O Si O O Si O Si O O O Si Si O O O O O O Si Si O O O O O O Si Si O O O O O Si Si O O O O Si O Si O Si Hf O O Hf O O Hf Hf Hf O O Hf O O Hf O O O O O O Hf Hf O O Hf O O O O O O O O Hf O O Hf O O Hf Hf O O Hf O O O O O O Hf O Hf O O O Hf O O O Hf Hf Hf Hf O O O O O Hf Hf Sr O Sn Sr Sr O O Sn O O Sr O O O Sn O Sn O O O", "tags": "11101010101011101001100101010110001111101001011000011100110100110100000121111222111222112121221211121112111222122122121122212111121221212121222211111111111111111111", "positions_angstrom": [[2.657, 5.106, 13.51], [2.978, 2.031, 9.843], [5.728, -0.045, 15.038], [4.388, 4.452, 6.049], [9.623, 6.656, 11.75], [7.135, 4.186, 5.982], [3.305, 1.243, 13.988], [8.097, 5.47, 6.357], [7.458, 2.331, 12.077], [2.338, 1.19, 5.793], [6.307, 1.445, 9.809], [5.652, 2.505, 7.426], [5.84, 7.215, 9.514], [7.118, 6.248, 9.935], [8.995, 2.642, 12.418], [0.326, 8.301, 8.418], [8.116, 8.698, 11.794], [5.387, 7.601, 8.026], [7.51, 8.94, 6.96], [6.216, -0.004, 12.006], [2.474, 5.355, 15.08], [2.685, 3.723, 7.761], [7.8, 0.941, 7.55], [9.978, 3.315, 9.829], [9.202, 10.196, 5.404], [6.216, 1.522, 11.436], [0.176, 9.542, 5.736], [10.339, 5.249, 11.938], [9.549, 5.746, 5.656], [4.24, 2.444, 13.595], [9.269, 4.247, 12.669], [5.148, 8.707, 5.764], [6.307, 1.23, 8.198], [0.181, 9.492, 7.35], [1.826, 8.913, 11.002], [3.961, 5.941, 12.952], [9.556, 8.179, 9.48], [4.604, 6.574, 10.344], [7.446, 4.919, 9.06], [5.132, 10.328, 6.021], [2.417, 8.254, 15.507], [1.743, 5.409, 5.821], [5.978, 4.854, 8.262], [1.229, 5.341, 12.769], [0.517, 6.892, 7.628], [3.119, 3.597, 13.2], [4.159, 7.054, 11.806], [0.481, 6.482, 6.054], [0.49, 7.967, 5.268], [2.345, 2.781, 5.335], [3.814, 0.568, 5.475], [6.221, 8.697, 10.048], [0.172, 4.648, 10.474], [9.899, 2.246, 11.097], [2.765, 4.144, 6.191], [6.256, 7.944, 6.696], [8.321, 3.68, 9.697], [5.388, 8.054, 12.378], [8.501, 5.274, 7.932], [4.947, 2.236, 12.122], [6.557, 0.323, 5.358], [7.849, 10.387, 6.289], [6.538, 8.989, 11.587], [1.608, 8.599, 9.405], [1.267, 0.123, 5.163], [0.524, 2.701, 8.804], [5.297, 0.058, 7.646], [2.272, 2.344, 8.506], [1.971, 1.234, 7.376], [5.749, 4.013, 6.872], [7.004, 6.656, 6.077], [9.495, 8.134, 11.122], [9.937, 1.947, 23.002], [4.558, 0.21, 19.588], [4.516, 7.242, 19.099], [0.665, 5.486, 19.299], [7.658, 7.399, 16.005], [3.539, 3.696, 23.428], [2.096, 7.194, 21.906], [4.687, 5.444, 22.994], [3.544, 7.293, 17.0], [9.679, 8.909, 17.637], [4.612, 5.556, 17.218], [9.935, 5.446, 23.01], [5.937, 5.445, 21.41], [5.979, 0.194, 23.376], [0.631, 2.004, 19.28], [9.858, 3.736, 19.433], [8.787, 7.197, 23.437], [7.086, 9.054, 17.866], [8.79, 0.203, 23.436], [1.934, 1.688, 17.775], [8.788, 3.695, 23.432], [4.686, 8.942, 23.0], [0.542, 8.839, 19.374], [0.686, 8.94, 21.425], [7.136, 1.92, 17.978], [8.374, 3.686, 18.112], [0.371, 0.194, 15.466], [0.73, 3.698, 23.375], [7.063, 7.231, 19.662], [9.942, 0.185, 19.525], [0.445, 3.49, 15.64], [3.214, 8.943, 21.612], [9.638, 5.402, 17.482], [9.808, 7.123, 19.41], [0.612, 8.867, 16.044], [8.466, 1.948, 21.613], [0.73, 0.196, 23.375], [7.352, 7.196, 21.903], [1.818, 3.747, 19.701], [3.538, 7.194, 23.427], [9.937, 8.946, 23.012], [5.568, 5.45, 19.146], [8.465, 8.948, 21.626], [3.211, 5.445, 21.611], [8.458, 0.183, 18.21], [0.693, 1.945, 21.419], [7.149, 5.368, 17.818], [7.135, 0.154, 19.792], [0.685, 5.449, 21.423], [3.217, 1.943, 21.618], [5.98, 3.701, 23.375], [5.652, 2.003, 19.354], [3.539, 0.192, 23.431], [5.648, 8.92, 19.358], [9.676, 1.928, 17.687], [4.609, 3.678, 19.181], [1.769, 5.899, 17.521], [7.353, 0.198, 21.908], [1.777, 7.199, 19.842], [8.464, 5.448, 21.622], [5.978, 7.191, 23.371], [8.346, 7.128, 17.985], [7.35, 3.698, 21.903], [3.164, 0.169, 18.125], [4.685, 1.945, 23.007], [8.117, 0.464, 16.085], [5.939, 1.951, 21.424], [7.111, 3.676, 19.758], [0.729, 7.197, 23.384], [5.94, 8.941, 21.418], [2.101, 3.694, 21.902], [2.102, 0.194, 21.904], [1.831, 1.764, 11.871], [10.376, 7.146, 15.29], [6.378, 1.661, 15.993], [3.678, 9.473, 13.843], [3.158, 3.607, 17.078], [9.574, 1.778, 13.61], [7.9, 3.166, 15.903], [9.71, 1.848, 15.597], [4.931, 7.522, 15.431], [4.724, 1.565, 17.325], [6.313, 5.396, 15.403], [1.93, 0.14, 19.796], [4.524, 9.153, 17.442], [0.3, 8.953, 11.635], [6.303, 8.843, 15.992], [2.682, 7.679, 11.704], [0.544, 5.436, 15.93], [2.632, 10.145, 11.542], [1.839, 9.029, 17.778], [5.277, 2.966, 14.76]]}, "run_times": ["melt and quench of 2 cells with the learned potential PET-MAD, 64 runs (164 atoms): 2,154 to 6,388 s each on 4 vCPUs (AMD EPYC, Intel Xeon).", "r²SCAN relaxation, 127 runs (164 atoms): 113 to 1,072 s each on 16 vCPUs (AMD EPYC, Intel Xeon).", "HSE06 single point, 3 runs (164 atoms): 432 to 1,224 s each on 16 vCPUs (AMD EPYC, Intel Xeon)."]}